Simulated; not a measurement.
{"formula": "CsTlTiTe3", "space_group": "C2/c", "property": "electric field gradients and quadrupole couplings", "method": {"name": "r²SCAN+rVV10", "program": "dft", "known_error": "In our tests on 74 crystals, 83 quadrupole couplings of various elements lay typically 10% from the measured ones, and within 25% four times in five, though small ones can be far off."}, "notes": ["The gradients are for atoms at rest. Vzz is the tensor's principal value of largest size. A coupling is the size of eQVzz/h, for the isotope's tabulated quadrupole moment Q (Stone, IAEA, INDC(NDS)-0833, 2021). A site's number counts its element's sites in the structure's order.", "Spin–orbit coupling is left out, which can move the gradients at and beside Tl and Te. In our tests it moved some heavy elements' by next to nothing, and Bi's in Bi₂Se₃ by over half.", "We haven't compared a gradient at Tl with measurement, so the known error doesn't cover it.", "The remaining notes are on the crystal's structure and ground state.", "Without spin–orbit coupling, a narrow gap in r²SCAN+rVV10 of a compound of Sb, Te, Hg or Tl can be too wide as well as too narrow."], "values": {"sites": {"Cs": {"Vzz_1e21_V_per_m2": -5.98, "asymmetry": 0.24, "isotope": "133Cs", "quadrupole_coupling_size_MHz": 0.496, "highest_NQR_line_MHz": 0.106}, "Tl": {"Vzz_1e21_V_per_m2": -7.83, "asymmetry": 0.19}, "Ti": {"Vzz_1e21_V_per_m2": -2.15, "asymmetry": 0.63, "Vzz_axis": "along b (towards a neighbouring Te)", "isotope": "49Ti", "quadrupole_coupling_size_MHz": 12.8, "highest_NQR_line_MHz": 2.64}, "Te1": {"Vzz_1e21_V_per_m2": -10.1, "asymmetry": 0.36}, "Te2": {"Vzz_1e21_V_per_m2": 5.76, "asymmetry": 0.52}}}, "structure": {"cell": {"a": 7.745, "b": 16.683, "c": 7.363, "beta": 107.36}, "sites": [["Cs", "4e", 0, 0.247, 0.25], ["Tl", "4e", 0, 0.9029, 0.25], ["Ti", "4e", 0, 0.544, 0.25], ["Te", "4e", 0, 0.6995, 0.25], ["Te", "8f", 0.2333, 0.4563, 0.5186]], "relaxed_in": "r²SCAN+rVV10", "starting_structure": "a calculated one from the Alexandria database"}, "ground_state": {"method": "r²SCAN+rVV10", "program": "dft", "energy_above_hull_meV_per_atom": 51, "magnetic_order": "none"}, "run_times": {"this_property": ["r²SCAN+rVV10 single point with electric field gradients (12 atoms, 108 k-points): 16 s on 16 vCPUs (Intel Xeon)."]}}